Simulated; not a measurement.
{"material": "amorphous Ta₆₉Zr₂₅Hf₆ oxide", "family": "optical oxide films and glasses", "design": {"base": "Ta", "second": "Hf", "second_percent": 6, "third": "Zr", "third_percent": 25, "fourth": null, "fourth_percent": 0}, "nominal_atomic_percent": {"Hf": 1.79, "O": 70.1, "Ta": 20.63, "Zr": 7.47}, "method": "One cell of this glass, which learned potentials quenched from the melt and DFT then relaxed. One cell's values scatter about the glass's. Springs kept the hot anions from pairing. So fast a quench leaves more disorder than a real glass has, and the composition may really crystallise or unmix. VASP then calculated the cells in r²SCAN+rVV10 at one k-point, without spin. A cell counts as relaxed if no force is over 0.15 eV/Å. A learned potential proposes how the ions follow a strain or a field, and directions in which it slides are pinned. That can leave one cell's modulus a fifth too high. The moduli are Voigt's averages, an upper bound. Neighbours are counted within 1.32 times the cation's usual distance to its three nearest anions, and their means are over the cations. The mean bond length averages each kind of bond's median. The formation energy is from the elements' crystals and molecules, whose runs had their own cutoff and k-meshes, with no correction. The electrons' responses are plain r²SCAN's. The spectrum is of independent electrons on a finer mesh, with the empty bands raised by HSE06's shift. Tauc's line is fitted where α is 30,000 to 200,000 per cm, and no gap is given where it ends well below the cells' lowest transitions. The index is at 633 nm, from ε∞ in a finite field, with that spectrum's dispersion.", "check_against_measurements": {"summary": "Against measurements on dense films and bulk glasses of oxides and oxynitrides, this method's mean error, and its root-mean-square error in a change, were: density 1% low and 5% (45 cases); Young's modulus 18% low and 21% (29 cases); index 1% high and 3% (34 cases); dielectric constant κ 3% low and 37% (76 cases); Tauc gap 13% low and 23% (31 cases, and 1 with no value). Over amorphous materials of all sorts, they were 1% high and 2% for 50 bond lengths, and 1% high and 13% for 53 coordination numbers. No formation energy or thermal conductivity was compared.", "properties": {"density": {"bar": "met", "least_change_taken_as_resolved": "12%"}, "Young's modulus": {"bar": "missed, with an error in a change of 21% (23% among films), against a bar of 11% and 64% for predicting no change", "least_change_taken_as_resolved": "26%"}, "refractive index": {"bar": "missed, with an error in a change of 4.1% among films, against a bar of 3.5% and 19% for predicting no change", "least_change_taken_as_resolved": "7%"}, "dielectric constant κ": {"bar": "missed, with an error in a change of 37% (45% among films), against a bar of 15% and 90% for predicting no change", "least_change_taken_as_resolved": "57%"}, "Tauc gap": {"bar": "missed, with an error in a change of 23%, against a bar of 9% and 39% for predicting no change", "least_change_taken_as_resolved": "26%"}, "mean bond length": {"bar": "missed, with an error in a change of 2.7% among films, against a bar of 2% and 22% for predicting no change", "least_change_taken_as_resolved": "4%"}, "mean coordination number": {"bar": "missed, with an error in a change of 13% (15% among films), against a bar of 10% and 69% for predicting no change", "least_change_taken_as_resolved": "17%"}}}, "atoms_in_the_cell": {"Hf": 1, "O": 68, "Ta": 20, "Zr": 8}, "density_g_per_cm3": 7.23, "youngs_modulus_gpa": 104.012, "mean_coordination": 5.931, "mean_bond_length_angstrom": 2.009, "formation_energy_ev_per_atom": -3.198, "static_dielectric_constant": 22.755, "refractive_index": 2.141, "tauc_gap_ev": 4.717, "bulk_modulus_gpa": 96.936, "shear_modulus_gpa": 39.364, "electronic_dielectric_constant": 4.404, "hse06_gap_between_levels_at_gamma_ev": 4.716, "failures": [], "structure_from_the_learned_potential": {"cubic_cell_side_angstrom": 10.965, "positions_angstrom": {"Hf": [[8.014, 8.708, 3.334]], "O": [[10.257, 5.861, 0.635], [9.861, 0.845, 10.552], [0.042, 4.519, 3.763], [4.495, 8.131, 5.247], [3.508, 1.788, 5.643], [5.842, 9.78, 3.357], [3.077, 0.03, 3.443], [0.657, 3.148, 1.301], [5.124, 6.096, 3.735], [6.089, 7.38, 7.634], [7.945, 2.964, 8.243], [0.376, 9.291, 7.745], [9.823, 1.899, 2.897], [6.419, 7.799, 2.075], [9.739, 6.324, 5.428], [9.209, 8.875, 9.835], [4.408, 0.545, 9.544], [8.788, 3.12, 5.206], [3.918, 3.823, 1.399], [9.205, 7.172, 2.684], [4.498, 5.483, 6.285], [8.399, 6.448, 8.495], [9.203, 9.127, 4.861], [0.558, 1.266, 8.424], [0.708, 10.656, 1.64], [5.812, 8.009, 10.316], [3.044, 9.241, 0.226], [6.909, 7.657, 4.713], [1.852, 6.118, 2.94], [9.52, 10.868, 6.854], [2.438, 10.356, 6.085], [3.51, 3.977, 4.085], [0.669, 8.133, 4.99], [5.929, 3.486, 4.899], [0.582, 2.198, 5.855], [1.886, 5.228, 0.61], [6.415, 9.827, 9.013], [5.639, 1.978, 2.485], [9.206, 3.451, 10.658], [2.477, 3.67, 7.139], [9.137, 9.33, 1.484], [8.116, 0.517, 8.814], [2.866, 6.532, 9.669], [8.119, 8.892, 7.445], [5.42, 3.09, 7.278], [5.561, 5.337, 10.203], [2.949, 1.101, 0.938], [4.247, 6.5, 1.089], [8.013, 7.033, 0.008], [3.547, 9.169, 8.631], [0.635, 7.925, 10.521], [6.351, 2.533, 10.462], [0.453, 7.962, 1.976], [7.73, 0.938, 0.834], [7.425, 5.202, 6.414], [1.494, 2.315, 3.573], [3.536, 3.414, 9.795], [3.278, 8.523, 2.585], [6.661, 4.944, 1.771], [10.242, 3.979, 7.214], [0.785, 3.969, 9.347], [5.309, 10.612, 0.823], [0.372, 10.946, 4.61], [8.089, 10.845, 3.068], [2.623, 7.644, 6.914], [5.46, 10.125, 6.708], [7.186, 1.171, 6.217], [0.076, 6.446, 7.916]], "Ta": [[7.22, 10.541, 7.308], [7.492, 8.0, 9.125], [4.917, 7.953, 3.385], [0.82, 2.951, 7.702], [2.514, 10.472, 1.691], [7.209, 3.028, 6.491], [8.077, 2.049, 10.041], [10.736, 9.621, 5.765], [4.711, 9.732, 10.056], [6.065, 6.514, 6.023], [3.717, 9.177, 6.68], [4.092, 3.624, 6.045], [2.111, 0.947, 4.756], [6.42, 0.33, 2.215], [10.42, 2.837, 4.354], [10.91, 4.228, 0.03], [6.302, 6.415, 0.685], [3.711, 5.112, 10.576], [9.915, 7.79, 0.592], [9.507, 5.713, 7.116]], "Zr": [[5.333, 4.069, 3.051], [9.66, 0.366, 1.577], [1.507, 7.646, 8.524], [4.442, 2.037, 10.886], [10.948, 6.75, 3.72], [2.057, 4.122, 2.568], [2.169, 7.288, 1.104], [10.126, 10.67, 8.765]]}}, "structure_relaxed_by_dft": {"cubic_cell_side_angstrom": 10.885, "positions_angstrom": {"Hf": [[7.98, 8.665, 3.338]], "O": [[10.217, 5.833, 0.688], [9.758, 0.882, 10.479], [0.07, 4.509, 3.746], [4.415, 8.044, 5.141], [3.495, 1.732, 5.647], [5.745, 9.679, 3.312], [3.076, 0.049, 3.405], [0.66, 3.084, 1.296], [5.218, 6.017, 3.788], [6.017, 7.334, 7.577], [7.919, 2.971, 8.196], [0.402, 9.205, 7.721], [9.693, 1.963, 2.855], [6.44, 7.728, 2.071], [9.687, 6.298, 5.389], [9.111, 8.835, 9.769], [4.334, 0.528, 9.376], [8.714, 3.129, 5.166], [3.924, 3.8, 1.353], [9.141, 7.129, 2.645], [4.431, 5.442, 6.241], [8.314, 6.364, 8.444], [9.223, 9.028, 4.825], [0.612, 1.225, 8.408], [0.67, 10.601, 1.612], [5.772, 7.957, 10.266], [2.977, 9.188, 0.173], [6.875, 7.67, 4.725], [1.886, 6.1, 2.935], [9.51, 10.788, 6.793], [2.274, 10.232, 6.035], [3.501, 3.933, 4.044], [0.764, 8.07, 4.96], [5.894, 3.428, 4.875], [0.586, 2.139, 5.832], [1.877, 5.172, 0.632], [6.339, 9.76, 8.916], [5.573, 1.957, 2.526], [9.084, 3.458, 10.642], [2.456, 3.683, 7.077], [9.04, 9.294, 1.484], [8.045, 0.518, 8.721], [2.864, 6.555, 9.726], [8.093, 8.815, 7.367], [5.386, 3.064, 7.27], [5.535, 5.294, 10.133], [2.884, 1.133, 0.905], [4.284, 6.463, 1.2], [7.981, 6.967, 10.881], [3.496, 9.08, 8.531], [0.609, 7.892, 10.439], [6.268, 2.524, 10.391], [0.472, 7.955, 1.971], [7.629, 0.898, 0.823], [7.365, 5.162, 6.358], [1.471, 2.307, 3.549], [3.465, 3.414, 9.66], [3.236, 8.509, 2.52], [6.701, 4.86, 1.767], [10.191, 3.922, 7.126], [0.747, 3.954, 9.285], [5.196, 10.569, 0.788], [0.331, 0.006, 4.48], [8.005, 10.792, 3.102], [2.621, 7.515, 6.858], [5.379, 10.026, 6.606], [7.158, 1.154, 6.159], [0.06, 6.387, 7.892]], "Ta": [[7.151, 10.442, 7.226], [7.425, 7.928, 9.04], [4.872, 7.861, 3.288], [0.842, 2.91, 7.664], [2.479, 10.407, 1.662], [7.162, 3.014, 6.445], [8.007, 2.045, 9.963], [10.757, 9.566, 5.723], [4.653, 9.635, 9.964], [6.001, 6.469, 5.942], [3.645, 9.08, 6.582], [4.07, 3.58, 6.008], [2.085, 0.939, 4.724], [6.347, 0.325, 2.209], [10.354, 2.826, 4.332], [10.814, 4.19, 0.059], [6.299, 6.332, 0.706], [3.7, 5.043, 10.535], [9.826, 7.755, 0.602], [9.43, 5.646, 7.058]], "Zr": [[5.331, 4.023, 3.026], [9.578, 0.4, 1.592], [1.509, 7.578, 8.484], [4.372, 1.978, 10.71], [0.01, 6.724, 3.695], [2.039, 4.098, 2.559], [2.155, 7.248, 1.076], [10.063, 10.589, 8.712]]}}, "run_times": ["melt and quench on the learned potential PET-MAD-S 1.6 (with VASP's single points, to correct its pressure), 6 runs (97 atoms): 4,691 to 10,591 s each on 4 vCPUs (AMD EPYC, Intel Xeon).", "r²SCAN+rVV10 relaxation in VASP, 6 runs (97 atoms): 458 to 2,404 s each on 16 vCPUs (AMD EPYC, Intel Xeon).", "r²SCAN response to a field in VASP, 4 runs (97 atoms): 1,718 to 2,591 s each on 16 vCPUs (AMD EPYC, Intel Xeon).", "r²SCAN+rVV10 force constants in VASP, 4 runs (97 atoms): 584 to 822 s each on 16 vCPUs (AMD EPYC, Intel Xeon).", "r²SCAN+rVV10 elastic constants in VASP, 6 runs (97 atoms): 789 to 1,713 s each on 16 vCPUs (AMD EPYC, Intel Xeon).", "HSE06 levels in VASP, 4 runs (97 atoms): 255 to 357 s each on 16 vCPUs (AMD EPYC, Intel Xeon).", "r²SCAN optical spectrum in VASP, 4 runs (97 atoms): 573 to 1,403 s each on 16 vCPUs (AMD EPYC, Intel Xeon)."]}